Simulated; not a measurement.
{"formula": "BaBeSiO4", "space_group": "Cm", "property": "spin–orbit splittings at the band edges", "method": {"name": "r²SCAN with spin–orbit coupling", "program": "dft", "known_error": "In our tests on 11 semiconductors with no atom heavier than tellurium, r²SCAN's split-off energies were typically 5% under the measured ones (in Carrier and Wei, arXiv:cond-mat/0403409), while its gaps are usually too narrow, and its spin splittings have had only one test against measurement (Sakano et al., arXiv:1205.3005)."}, "notes": ["The bands, and so the gap, were made self-consistent with spin–orbit coupling, with no atom moved.", "Coordinates of k are in the reciprocal axes of the conventional cell.", "The remaining notes are on the crystal's structure and ground state.", "A real form can lie above another if it is made at high pressure or temperature. DFT can also misrank two forms, as r²SCAN puts rutile above anatase, and hcp Co above bcc.", "The gap in r²SCAN is typically 20 to 30% too narrow, by our tests."], "values": {"r²SCAN_gap_without_the_coupling_eV": 5.21, "r²SCAN_gap_with_the_coupling_eV": 5.22, "valence_top_at": "zone-boundary point k = (0, 0, 0.5)", "conduction_bottom_at": "Γ", "valence_spin_splitting_meV": 0, "valence_spin_splitting_coefficient_α_eV_Å": "under 0.05", "conduction_spin_splitting_meV": 0, "conduction_spin_splitting_coefficient_α_eV_Å": "under 0.05"}, "structure": {"cell": {"a": 8.804, "b": 5.241, "c": 5.024, "beta": 124.39}, "sites": [["Ba", "2a", 0, 0, 0], ["Be", "2a", 0.2711, 0, 0.7694], ["Si", "2a", 0.5198, 0, 0.5183], ["O", "2a", 0.3432, 0, 0.1457], ["O", "2a", 0.452, 0, 0.7595], ["O", "4b", 0.1458, 0.2491, 0.5878]], "relaxed_in": "r²SCAN", "starting_structure": "a calculated one from the Materials Project"}, "ground_state": {"method": "r²SCAN", "program": "dft", "energy_above_hull_meV_per_atom": 8, "magnetic_order": "none"}, "notes_on_the_results": {"notes": ["Without the coupling, neither edge is a threefold level that lies clear of the other bands, so no split-off energy is given.", "Spins at the valence edge: the band's two branches lie within 1 meV of each other. Near the zone-boundary point k = (0, 0, 0.5) they have no splitting that is linear in k, or one with a coefficient under 0.05 eV Å. The fit gives about 0.008, which is too small to be resolved here.", "Spins at the conduction edge: the band's two branches lie within 1 meV of each other. Near Γ they have no splitting that is linear in k, or one with a coefficient under 0.05 eV Å. The fit gives about 0.037, which is too small to be resolved here.", "The remaining notes are on the crystal's structure and ground state.", "The crystal lies 8 meV per atom above another structure of this formula, one from our own calculations in space group P6_3."]}, "run_times": {"this_property": ["r²SCAN+SOC single point with band energies (7 atoms, 105 k-points, with a search for the band edges over many further k-points): 16 s on 16 vCPUs (AMD EPYC)."]}}